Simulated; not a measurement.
{"formula": "BaCrRuP2", "space_group": "I-4m2", "property": "magnetic ground state among collinear orders", "method": {"name": "r²SCAN", "program": "dft", "known_error": "On metals of V to Ni other than oxides and halides in our tests, it told rightly whether a magnet has a net moment or is an antiferromagnet in 82 of 96, made strong magnets' net moments 14% too large on average, and gave moments to 13 of 22 that have no magnetic order. Its competing phases and elements may have used any of our builds. Put on one zero, their energies agreed within 0.13 meV per atom in nine of ten, but about one magnetic run in fifty ended in another state."}, "notes": ["The moments are spins alone, and a site's is that within a sphere whose radius is about 0.4 of its atom's shortest bond.", "r²SCAN puts the magnetic metals Cr, Fe and Co too low in energy beside many of their compounds, so one that has been made can seem unstable, most of all where that element is among its competing phases.", "Plain r²SCAN's moments in the antiferromagnetic metals that we tested were about right where the measured ones are large, but 1 to 2 μB too high where those are about 2 μB or less. Plain r²SCAN also gives moments, small or large, to many metals that have no magnetic order."], "caution": "Some of these results are doubtful; see the notes after them.", "values": {"magnetic_order": "antiferromagnetic", "kind_of_order_is_decided_in_this_method": true, "net_moment_μB_per_formula_unit": 0.0, "site_moments_μB": {"Cr": [2.55, -2.55], "Ru": [0.07, -0.07], "P": [0.07, -0.07]}, "list_of_orders": [{"order": "the ground state's order (spins opposed in none of the Cr–Cr pairs at 4.00 Å and all at 6.87 Å)", "energy_meV_per_magnetic_atom": -8.9}, {"order": "spins opposed in none of the Cr–Cr pairs at 4.00 Å and half at 6.87 Å", "energy_meV_per_magnetic_atom": -6.8}, {"order": "parallel spins", "energy_meV_per_magnetic_atom": 0}, {"order": "spins opposed in half of the Cr–Cr pairs at 4.00 Å and half at 6.87 Å", "energy_meV_per_magnetic_atom": 214}, {"order": "spins opposed in all of the Cr–Cr pairs at 4.00 Å and half at 6.87 Å", "energy_meV_per_magnetic_atom": 428}]}, "structure": {"cell": {"a": 4.003, "c": 12.524}, "sites": [["Ba", "2a", 0, 0, 0], ["Cr", "2c", 0, 0.5, 0.25], ["Ru", "2d", 0, 0.5, 0.75], ["P", "4e", 0, 0, 0.3467]], "relaxed_in": "r²SCAN", "starting_structure": "a calculated one from the Alexandria database"}, "ground_state": {"method": "r²SCAN", "program": "dft", "energy_above_hull_meV_per_atom": 19}, "notes_on_the_results": {"notes": ["By their coarse meshes of k-points, the list's energies can be several meV off.", "Spins are parallel out to 5.66 Å, and opposed in all of the Cr–Cr pairs at 6.87 Å and in none at 8.01 Å. The spins form alternating (001) layers, 6.3 Å apart.", "This is the lowest state found from six collinear starts. The list's distances and energies, per Cr, are from rougher runs with fewer k-points, on the structure relaxed from parallel spins. With the full k-points, and relaxed only where that promised a gain, this state lies 9.0 meV per Cr below parallel spins. Relaxing this order promised next to no gain, so its structure is the one to which the parallel start relaxed. The list leaves out the state without moments, which lies at +821."]}}